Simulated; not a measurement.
{"material": "KSbO₃/PbZrO₃ on SrSnO₃(001)", "family": "junctions of perovskite oxides", "design": {"substrate": "SrSnO3", "face": "001", "first": "KSbO3", "second": "PbZrO3"}, "method": "PAW at 520 eV. Each layer is relaxed in r²SCAN as a strained bulk crystal. Its band edges are those of a dielectric-dependent hybrid, which is PBE0 with its share of exact exchange set once to the inverse of the layer's electronic permittivity in r²SCAN. r²SCAN adds the shifts from a finer k-mesh and from spin–orbit coupling. The potentials at the atoms of an r²SCAN superlattice line up the two layers, whose middles are held while the interfaces relax, and the barriers are the mean of its two interfaces'.", "check_against_measurements": {"summary": "The barrier for holes was compared with five measured junctions (Schafranek et al., 2011; Treske et al., 2015; Baniecki et al., 2017; Kim et al., 2019; Hoffmann et al., 2026), which are too few for a verdict. Two of the five are photoemission values that their authors think 0.3 and 0.4 eV too small, and two more junctions were left out since laboratories disagree. Its mean error was 0.58 eV in a value, more than the measured values' mean size of 0.34 eV, and 0.43 eV in a change between two junctions, which beats predicting no change (0.73 eV) only through one of the five. Two barriers calculated as 1.1 eV were measured as 0.16 and 0.30 eV, and one calculated as −0.54 eV as 0.15 eV. HSE06, which hadn't been chosen beforehand, did better on the same five, with 0.37 eV in a value and 0.16 eV in a change. The barrier for electrons did worse than predicting no change, with a mean error of 1.2 eV on six junctions, whose values were derived from valence offsets and gaps, or from tunnelling fits that their authors call underestimates (Kim et al., 2017 and 2019; Cho et al., 2021). Alloys and the gaps are unchecked.", "properties": {"barrier for holes": {"bar": "missed, with too few cases, an error in a change of 0.43 eV, against a bar of 0.35 and 0.73 for predicting no change, and an error in a value of 0.58 eV, against a bar of 0.17", "least_change_taken_as_resolved": "0.75 eV"}}, "failed": {"barrier for electrons": "an error in a change of 0.83 eV, against a bar of 0.13 and 0.27 for predicting no change"}}, "no_result": "A layer has next to no gap in r²SCAN, so it has no permittivity to set the hybrid by.", "run_times": ["r²SCAN relaxation of a strained layer in the DFT code, 4 runs (20 atoms): 34 to 50 s each on 16 vCPUs (AMD EPYC, Intel Xeon).", "r²SCAN bands and permittivity of a strained layer in the DFT code, with no result: 21 s on 16 vCPUs (Intel Xeon).", "r²SCAN bands and permittivity of a strained layer in the DFT code (20 atoms): 54 s on 16 vCPUs (AMD EPYC).", "r²SCAN relaxation of the superlattice (120 atoms): 517 s on 16 vCPUs (Intel Xeon)."]}